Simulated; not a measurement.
{"formula": "RbSeS2", "space_group": "P1", "property": "spin–orbit splittings at the band edges", "method": {"name": "r²SCAN with spin–orbit coupling", "program": "dft", "known_error": "In our tests on 11 semiconductors with no atom heavier than tellurium, r²SCAN's split-off energies were typically 5% under the measured ones (in Carrier and Wei, arXiv:cond-mat/0403409), while its gaps are usually too narrow, and its spin splittings have had only one test against measurement (Sakano et al., arXiv:1205.3005)."}, "notes": ["The bands, and so the gap, were made self-consistent with spin–orbit coupling, with no atom moved.", "Coordinates of k are in the reciprocal axes of the conventional cell.", "The remaining notes are on the crystal's structure and ground state.", "The gap in r²SCAN+rVV10 is typically 20 to 30% too narrow, by our tests."], "structure": {"cell": {"a": 6.082, "b": 6.527, "c": 6.792, "alpha": 88.42, "beta": 74.71, "gamma": 66.31}, "sites": [["Rb", "1a", 0, 0, 0], ["Rb", "1a", 0.4823, 0.663, 0.4029], ["Se", "1a", 0.4767, 0.3483, 0.8589], ["Se", "1a", 0.9265, 0.1508, 0.5047], ["S", "1a", 0.1126, 0.4672, 0.1326], ["S", "1a", 0.1929, 0.3175, 0.3937], ["S", "1a", 0.5215, 0.0158, 0.7227], ["S", "1a", 0.6417, 0.7582, 0.8977]], "relaxed_in": "r²SCAN+rVV10", "starting_structure": "a calculated one from the Alexandria database"}, "values": {"r²SCAN_gap_without_the_coupling_eV": 1.45, "r²SCAN_gap_with_the_coupling_eV": 1.42, "valence_top_at": "near k = (0.31, 0.33, −0.15)", "conduction_bottom_at": "near k = (0.5, 0.5, 0.01)", "valence_spin_splitting_meV": 48, "conduction_spin_splitting_meV": 4, "conduction_spin_splitting_coefficient_α_eV_Å": 0.2}, "ground_state": {"method": "r²SCAN+rVV10", "program": "dft", "energy_above_hull_meV_per_atom": 61, "magnetic_order": "none"}, "notes_on_the_results": {"notes": ["Without the coupling, neither edge is a threefold level that lies clear of the other bands, so no split-off energy is given.", "Spins at the valence edge: the band's two branches lie 48 meV apart, with their spins roughly along [3 3 −1]. The edge is a valley away from the k-points at which time reversal makes them meet, so it has no linear coefficient. Of such points the band comes nearest to the edge at the zone-boundary point k = (0.5, 0.5, 0), 45 meV lower, near which its branches part by 2αk, with α of 0.27 eV Å roughly along [2 0 −1], 0.07 along [1 −1 2], and next to nothing at right angles to both.", "Spins at the conduction edge: the band's two branches lie 3.8 meV apart. The edge lies 0.010 Å⁻¹ from the zone-boundary point k = (0.5, 0.5, 0), where time reversal makes them meet, and under 1 meV lower than the band there. Near that point they part by 2αk, with a linear coefficient α of 0.20 eV Å roughly along [3 −1 −3] and next to nothing across it. The spins keep mostly to one axis, roughly along [1 2 1]. Their component along it makes up 98% of their squared length, with each direction of k weighted by its splitting squared. Rashba's pattern makes up 44% of the spins' squared length, with the same weights."]}, "run_times": {"this_property": ["r²SCAN single point (8 atoms, 48 k-points): 13 s on 4 vCPUs (Intel Xeon).", "r²SCAN single point (8 atoms, 180 k-points): 11 s on 16 vCPUs (Intel Xeon).", "r²SCAN single point with band energies (8 atoms, 48 k-points, bands at 156 k-points): 9 s on 16 vCPUs (Intel Xeon).", "r²SCAN single point with band energies, 2 runs (8 atoms, 48 k-points): 16 s (bands at 15 k-points) and 25 s (bands at 22 k-points) on 4 vCPUs (Intel Xeon).", "r²SCAN+SOC single point with band energies (8 atoms, 48 k-points, with a search for the band edges over many further k-points): 33 s on 16 vCPUs (Intel Xeon).", "Together these used 18 vCPU-minutes."]}}